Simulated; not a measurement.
{"material": "amorphous SiO₂/largely crystalline HfO₂ with an oxide layer of 75% Nb and 25% Zr", "family": "dipole layers between amorphous silica and largely crystalline hafnia", "design": {"dopant": "Nb", "codopant": "Zr", "share": 25}, "added_cations_1e14_per_cm2": {"Nb": 5.44, "Zr": 1.81}, "method": "Learned potentials made this structure. NEP89 quenched the two films, and PET-MAD relaxed them, and then, with every mass set to 25 u, melted the middle of the stack at 5000 K, held it at 3200 K for 4.5 ps, cooled it to 1400 K in 9 ps and then to 100 K, and relaxed it. r²SCAN at 500 eV (PAW, Γ point, dipole correction) then relaxed it for up to 12 steps, towards 0.12 eV/Å. Atoms tagged 0 stayed where the potentials put them, and those tagged 2 moved as one body. The undoped stacks' and crystalline oxides' values were calculated beforehand in the DFT code, with the same PAW files. A threshold shift is the vacuum step of a blank, which is the same stack with a layer of HfO₂, less this stack's.", "check_against_measurements": "This method missed its check: for six elements, differences between mean shifts were 0.32 V off, where 0.25 was allowed and predicting no change gives 0.44. That supports a large change's direction, and not its size. The other quantities are unchecked. No measured shift was compared for Nb. No measured shift was compared for Zr.", "limits": "There is no silicon channel, gate metal or fixed charge, and the layer was put at the interface by hand. The potentials have no explicit long-range electrostatics. PET-MAD's energies favour large dipoles more than r²SCAN's do, so it probably exaggerates differences between layers. The slab's free faces can set its gap. The melt's height is fixed by an assumed volume for each oxide, which the added thickness mostly repeats.", "note": "This is one small glass. Its step scatters from glass to glass by 0.6 to 1.2 V, depending on the layer, so only the mean of many is a prediction. A state's shares are as the DFT code divides it among the atoms, and another division would give other shares.", "zero_of_the_shifts": "The blank only adds HfO₂ to HfO₂, which should shift nothing, yet its vacuum step lies 0.26 ± 0.05 V from that of the stack with no layer, for an unknown cause. So the zero of these shifts is unsure by about that much, and those from the blank were mostly more negative than the measured ones. This layer's mean shift is negative from the blank and positive from the stack with no layer, so the calculation doesn't show which way it moves a threshold.", "threshold_shift_of_all_cells_V": {"mean": -0.156, "standard_error": 0.06, "cells": 126, "mean_from_the_stack_with_no_layer": 0.112}, "r2SCAN": {"vacuum_step_hafnia_less_silica_eV": -1.208, "slab_gap_eV": 2.642, "highest_filled_state_shares": {"O": 0.93, "Si": 0.07, "Hf": 0.0, "Nb": 0.0, "Zr": 0.0}, "lowest_empty_state_shares": {"O": 0.31, "Si": 0.0, "Hf": 0.04, "Nb": 0.65, "Zr": 0.0}, "threshold_shift_V": 0.474, "largest_force_left_eV_per_angstrom": 0.095, "dopants": {"Nb": {"effective_coordination_number": 5.3, "oxygen_bond_angstrom": 1.951, "share_of_its_oxygens_on_Si": 0.15, "share_of_its_oxygens_on_Hf": 0.63}, "Zr": {"effective_coordination_number": 5.42, "oxygen_bond_angstrom": 2.104, "share_of_its_oxygens_on_Si": 0.31, "share_of_its_oxygens_on_Hf": 0.54}}, "Si_O_Si_bridges": 42, "oxygens_on_one_Si": 11, "O_O_bonds": 0}, "structure_from_the_learned_potentials": {"cell_angstrom": [10.5, 10.5, 30.0], "elements": "O O Si O O O O O O O Si O O O Si Si O O Si Si O O Si Si O O Si O Si Si O Si Si Si Si Si O Si Si O Si O Si O O O O O Si O O O O O O Si O O O O O O O Si O O Si O O O O O O Hf Hf Hf O O O Hf O O O O O Hf O O O Hf Hf Hf O O O Hf O O O O O Hf O O O O O O O Hf O O O O Hf O Hf O O Hf Hf O O O Hf O O O O O Hf O Hf Hf Hf Hf O Hf O O O Hf O Hf O O Nb Nb O Zr Nb O Nb Nb O O O O O O O Nb O O O O O O O Zr O", "tags": "101000101101001011110110100000111000111111111010111100001000001000010111221122212111221111121222212112122121221211111212211122222221111211122221111111111111111111111111111", "positions_angstrom": [[8.351, 8.574, 10.198], [10.096, 2.97, 6.236], [1.168, 9.424, 11.312], [10.276, 7.886, 8.359], [8.275, 9.634, 7.715], [0.673, 5.413, 7.477], [8.506, 5.19, 10.397], [6.567, 9.819, 5.57], [1.126, 6.368, 9.886], [4.716, 7.856, 12.403], [7.968, 6.648, 6.584], [2.73, 0.326, 16.96], [10.433, 0.871, 7.78], [6.603, 4.826, 8.577], [2.689, 4.518, 16.138], [10.237, 1.318, 6.225], [4.315, 0.348, 13.254], [1.016, 0.705, 14.918], [8.807, 1.572, 12.169], [1.828, 5.182, 10.711], [8.426, 7.992, 5.729], [3.817, 1.905, 11.192], [6.518, 2.57, 13.894], [3.906, 7.888, 8.135], [1.686, 5.542, 15.381], [9.047, 0.356, 5.601], [1.273, 0.52, 8.611], [5.052, 3.951, 6.755], [8.095, 9.594, 6.103], [8.754, 8.41, 8.667], [4.994, 2.831, 13.376], [3.636, 7.55, 11.203], [3.177, 2.566, 9.882], [2.573, 0.771, 6.071], [4.541, 2.48, 7.206], [5.128, 10.182, 6.236], [2.518, 8.648, 11.647], [1.009, 1.292, 13.42], [8.875, 8.895, 11.726], [8.136, 8.134, 12.926], [7.074, 5.699, 9.858], [2.954, 6.082, 11.508], [3.837, 1.862, 12.803], [2.791, 4.119, 9.99], [2.324, 2.256, 13.226], [2.347, 10.496, 7.507], [7.334, 1.676, 12.822], [4.578, 6.407, 7.986], [9.556, 3.93, 10.266], [0.458, 4.307, 11.062], [6.065, 6.48, 10.679], [8.923, 2.59, 10.899], [7.896, 7.128, 8.154], [5.435, 1.147, 6.918], [3.135, 2.264, 6.41], [9.962, 4.317, 7.198], [8.883, 0.022, 11.741], [4.354, 2.448, 8.812], [2.32, 7.533, 7.896], [6.473, 6.124, 6.227], [8.878, 5.3, 6.474], [1.109, 0.936, 5.39], [4.047, 8.148, 9.733], [0.96, 6.769, 8.371], [9.624, 3.639, 8.645], [4.681, 8.892, 7.121], [5.628, 5.337, 7.378], [1.832, 1.827, 9.37], [3.78, 10.468, 5.312], [10.442, 8.457, 11.697], [10.415, 0.396, 17.385], [1.042, 9.903, 9.754], [5.716, 5.778, 22.678], [6.971, 2.276, 24.259], [8.496, 4.52, 15.618], [5.829, 2.48, 20.523], [8.439, 5.78, 22.864], [5.717, 2.277, 22.677], [5.679, 0.527, 24.634], [5.746, 5.479, 17.222], [5.677, 7.533, 24.633], [9.336, 5.086, 17.58], [7.417, 0.106, 17.517], [1.46, 3.881, 20.681], [0.424, 4.029, 24.626], [9.556, 7.529, 23.152], [3.012, 8.811, 14.835], [9.466, 5.135, 20.199], [7.19, 2.294, 19.005], [3.256, 7.697, 19.279], [7.948, 7.725, 14.907], [6.973, 9.275, 24.259], [3.916, 1.927, 20.008], [3.192, 2.279, 22.873], [5.72, 9.274, 22.676], [9.554, 4.028, 23.151], [0.425, 0.528, 24.626], [7.207, 7.607, 20.403], [8.441, 9.278, 22.865], [4.504, 4.13, 21.113], [6.409, 1.744, 15.314], [4.303, 7.531, 23.164], [5.997, 8.684, 14.814], [8.121, 7.527, 24.682], [2.866, 4.029, 24.686], [4.626, 7.523, 21.039], [5.678, 4.031, 24.634], [9.751, 2.688, 19.23], [8.118, 4.029, 24.678], [1.716, 9.277, 24.259], [9.899, 0.498, 21.074], [0.424, 7.528, 24.626], [2.85, 5.79, 19.815], [9.447, 9.076, 19.103], [5.769, 5.736, 20.354], [4.385, 9.546, 19.354], [0.654, 2.001, 20.474], [0.467, 5.773, 22.67], [7.136, 4.096, 20.699], [1.717, 5.776, 24.258], [6.973, 5.779, 24.259], [1.9, 7.818, 20.835], [6.21, 0.532, 20.82], [1.848, 2.129, 18.615], [9.554, 0.529, 23.153], [3.189, 9.281, 22.873], [2.865, 0.529, 24.688], [3.19, 5.78, 22.872], [0.464, 2.276, 22.671], [8.12, 0.527, 24.681], [4.305, 0.529, 23.165], [9.931, 3.133, 15.897], [8.819, 7.052, 19.196], [0.466, 9.264, 20.464], [5.954, 9.111, 20.62], [4.306, 4.031, 23.162], [1.894, 9.309, 18.691], [3.074, 3.838, 19.328], [5.039, 6.809, 18.611], [0.466, 9.274, 22.671], [8.437, 2.278, 22.865], [1.718, 2.278, 24.258], [2.864, 7.529, 24.687], [0.92, 5.959, 20.591], [8.425, 7.766, 17.256], [7.389, 3.889, 14.114], [3.114, 0.515, 18.861], [8.394, 3.955, 19.037], [4.843, 1.338, 17.766], [0.909, 1.993, 16.505], [4.548, 9.062, 13.811], [9.879, 7.523, 21.061], [6.495, 1.715, 17.22], [9.045, 9.66, 17.186], [2.036, 4.641, 17.669], [8.716, 9.502, 15.353], [7.154, 3.715, 17.044], [1.213, 0.202, 12.262], [2.513, 2.964, 15.798], [0.382, 8.349, 16.396], [2.854, 7.55, 17.208], [2.078, 9.061, 16.518], [10.059, 1.982, 13.128], [4.235, 4.957, 16.106], [5.048, 4.194, 18.785], [1.921, 0.391, 20.516], [7.238, 5.69, 18.812], [6.935, 6.109, 15.743], [9.465, 6.253, 15.147], [0.415, 6.231, 16.751], [0.429, 6.788, 18.758]]}, "structure_after_r2SCAN": {"cell_angstrom": [10.5, 10.5, 30.0], "elements": "O O Si O O O O O O O Si O O O Si Si O O Si Si O O Si Si O O Si O Si Si O Si Si Si Si Si O Si Si O Si O Si O O O O O Si O O O O O O Si O O O O O O O Si O O Si O O O O O O Hf Hf Hf O O O Hf O O O O O Hf O O O Hf Hf Hf O O O Hf O O O O O Hf O O O O O O O Hf O O O O Hf O Hf O O Hf Hf O O O Hf O O O O O Hf O Hf Hf Hf Hf O Hf O O O Hf O Hf O O Nb Nb O Zr Nb O Nb Nb O O O O O O O Nb O O O O O O O Zr O", "tags": "101000101101001011110110100000111000111111111010111100001000001000010111221122212111221111121222212112122121221211111212211122222221111211122221111111111111111111111111111", "positions_angstrom": [[8.353, 8.691, 10.182], [10.096, 2.97, 6.236], [1.108, 9.553, 11.376], [10.276, 7.886, 8.359], [8.275, 9.634, 7.715], [0.673, 5.413, 7.477], [8.582, 5.352, 10.294], [6.567, 9.819, 5.57], [1.103, 6.424, 9.902], [4.598, 8.035, 12.477], [7.968, 6.648, 6.584], [2.558, 1.247, 16.895], [10.433, 0.871, 7.78], [6.603, 4.826, 8.577], [2.433, 5.393, 15.95], [10.237, 1.318, 6.225], [4.348, 0.63, 13.187], [0.997, 1.112, 14.937], [8.755, 1.807, 12.204], [1.833, 5.242, 10.702], [8.426, 7.992, 5.729], [3.748, 2.06, 11.152], [6.476, 3.058, 13.863], [3.906, 7.888, 8.135], [1.432, 6.413, 15.207], [9.047, 0.356, 5.601], [1.273, 0.52, 8.611], [5.052, 3.951, 6.755], [8.095, 9.594, 6.103], [8.754, 8.41, 8.667], [4.985, 3.176, 13.204], [3.586, 7.634, 11.251], [3.134, 2.655, 9.813], [2.573, 0.771, 6.071], [4.541, 2.48, 7.206], [5.128, 10.182, 6.236], [2.409, 8.69, 11.673], [1.039, 1.522, 13.376], [8.762, 9.161, 11.702], [7.916, 8.546, 12.908], [7.101, 5.772, 9.808], [2.941, 6.132, 11.525], [3.852, 2.126, 12.744], [2.76, 4.218, 9.876], [2.343, 2.493, 13.213], [2.347, 10.496, 7.507], [7.376, 2.022, 13.003], [4.578, 6.407, 7.986], [9.562, 4.039, 10.243], [0.476, 4.346, 11.047], [6.109, 6.541, 10.662], [8.809, 2.802, 10.927], [7.896, 7.128, 8.154], [5.435, 1.147, 6.918], [3.135, 2.264, 6.41], [9.962, 4.317, 7.198], [8.756, 0.286, 11.677], [4.354, 2.448, 8.812], [2.32, 7.533, 7.896], [6.473, 6.124, 6.227], [8.878, 5.3, 6.474], [1.109, 0.936, 5.39], [3.998, 8.169, 9.748], [0.96, 6.769, 8.371], [9.624, 3.639, 8.645], [4.681, 8.892, 7.121], [5.628, 5.337, 7.378], [1.814, 1.873, 9.312], [3.78, 10.468, 5.312], [10.319, 8.709, 11.823], [10.316, 1.079, 17.148], [1.007, 9.965, 9.798], [5.336, 6.806, 22.566], [6.591, 3.304, 24.148], [8.285, 5.23, 15.541], [5.472, 3.482, 20.401], [8.059, 6.808, 22.753], [5.336, 3.304, 22.565], [5.299, 1.555, 24.522], [5.474, 6.3, 17.143], [5.297, 8.561, 24.522], [9.115, 5.841, 17.479], [7.258, 1.004, 17.516], [1.152, 4.85, 20.567], [0.044, 5.056, 24.514], [9.175, 8.556, 23.04], [2.765, 9.498, 14.867], [9.142, 6.073, 20.16], [6.954, 3.211, 19.012], [2.926, 8.635, 19.12], [7.719, 8.394, 14.899], [6.593, 10.303, 24.148], [3.506, 2.928, 19.986], [2.811, 3.307, 22.762], [5.339, 10.301, 22.564], [9.173, 5.056, 23.04], [0.045, 1.556, 24.515], [6.859, 8.558, 20.301], [8.061, 10.305, 22.754], [4.154, 5.163, 20.992], [6.214, 2.441, 15.36], [3.923, 8.559, 23.052], [5.702, 9.144, 14.879], [7.74, 8.554, 24.57], [2.485, 5.056, 24.574], [4.292, 8.507, 20.924], [5.297, 5.058, 24.523], [9.489, 3.617, 19.146], [7.738, 5.056, 24.566], [1.336, 10.305, 24.147], [9.573, 1.491, 20.955], [0.043, 8.556, 24.515], [2.5, 6.747, 19.669], [9.153, 9.988, 18.967], [5.473, 6.725, 20.263], [4.072, 10.463, 19.243], [0.374, 2.962, 20.403], [0.087, 6.8, 22.558], [6.79, 5.086, 20.621], [1.337, 6.804, 24.146], [6.592, 6.806, 24.147], [1.571, 8.792, 20.702], [5.781, 1.521, 20.724], [1.533, 3.045, 18.464], [9.174, 1.557, 23.042], [2.808, 10.309, 22.762], [2.484, 1.557, 24.577], [2.809, 6.808, 22.76], [0.084, 3.304, 22.56], [7.74, 1.555, 24.569], [3.925, 1.557, 23.053], [9.704, 3.794, 15.812], [8.498, 7.992, 19.132], [0.137, 10.241, 20.358], [5.615, 10.088, 20.533], [3.925, 5.058, 23.05], [1.588, 10.283, 18.576], [2.755, 4.803, 19.211], [4.707, 7.69, 18.467], [0.086, 10.301, 22.56], [8.057, 3.305, 22.753], [1.338, 3.306, 24.146], [2.483, 8.556, 24.575], [0.611, 6.923, 20.509], [8.124, 8.605, 17.148], [7.278, 4.433, 14.018], [2.85, 1.459, 18.793], [8.134, 4.872, 18.96], [4.61, 2.243, 17.858], [0.758, 2.78, 16.386], [4.286, 9.362, 13.807], [9.538, 8.512, 20.957], [6.269, 2.565, 17.247], [8.8, 10.465, 17.006], [1.787, 5.525, 17.49], [8.325, 10.307, 15.215], [6.907, 4.516, 16.989], [1.274, 0.349, 12.308], [2.235, 3.839, 15.58], [-0.0, 9.175, 16.25], [2.314, 8.426, 17.13], [1.642, 10.061, 16.419], [10.089, 2.172, 13.062], [3.979, 5.833, 15.966], [4.762, 5.038, 18.675], [1.612, 1.334, 20.432], [6.959, 6.612, 18.691], [6.734, 6.757, 15.654], [9.249, 6.973, 15.104], [0.225, 7.092, 16.664], [0.07, 7.655, 18.674]]}, "run_times": ["melt and quench of 2 cells with the learned potential PET-MAD, 64 runs (171 atoms): 4,089 to 6,558 s each on 4 vCPUs (AMD EPYC).", "r²SCAN relaxation, 128 runs (171 atoms): 105 to 1,025 s each on 16 vCPUs (AMD EPYC, Intel Xeon).", "HSE06 single point, 4 runs (171 atoms): 503 to 756 s each on 16 vCPUs (AMD EPYC)."]}